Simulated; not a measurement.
{"step": "CH3C(CH2)NH2* → CH3C(CH)NH2* + H*", "face": "θ-CuAl₂(101)", "about": "Part of a network of reactions for the thermal atomic layer deposition of CuAl2 on itself. The slab was cut from the crystal at rev-vdW-DF2's lattice (a = 6.044, c = 4.870 Å), and is 6.3 Å thick, with its lowest 42% of atoms held and Al and Cu outermost. In rev-vdW-DF2 its surface energy is 20% above that of the lowest face that was tried, (001), at chemical potentials midway between those of the film's equilibria with its two neighbouring solids. In rev-vdW-DF2's tests of this slab with Cl, CO and an adatom, a finer k-mesh than the energies' moved an energy of adsorption by up to 0.03 eV (2.5%), a wider cell (where the site was the same) by 0.01 eV (1.1%), and more held layers by 0.11 eV (10.4%), where the percentages are of those energies' mean size. By rev-vdW-DF2's static energies this ending would take up more Al even at the film's Al-poor limit, so a lone fragment here binds to a face that would probably be partly covered. The film is taken to be this form of the crystal, though it may grow in another, or be amorphous.", "method": "Plane-wave PAW DFT in our DFT code. rev-vdW-DF2 made the structures and vibrations, from starts that learned potentials proposed, and r²SCAN+rVV10, optB88-vdW and RPBE are single points on those structures. optB88-vdW is close kin to rev-vdW-DF2, so their agreement shows little, and RPBE has no dispersion, so it binds large fragments too weakly. A star marks what is adsorbed. Each fragment is alone in its cell on a clean face, where a film that grows is crowded and rough. Energies are electronic, with no zero-point energy unless they say so. The slab is Al48Cu24, with its lowest 30 atoms held, in a cell of 1.41 nm² by 25 Å, with a dipole correction. Its k-mesh is 2×2 shifted for structures and 3×3 shifted for energies, which are extrapolated from a Gaussian smearing of 0.2 eV. Each energy had a search for lower electronic states. rev-vdW-DF2's also tested for a magnet, and the other methods have spin only where it found one. Wavenumbers are with the slab held still, so by the reduced mass the stretch of a bond to one of its atoms is too low, by up to about half where that atom is much the lighter. Reactants and products are each at their lowest found, and apart, from runs that aren't among those timed here. Free molecules and solids were relaxed in rev-vdW-DF2 too, in cells and meshes of their own, and each method has one cutoff for them and the slab. Atoms count as bonded within 1.22 times the sum of their covalent radii plus 0.1 Å, and hollows of different stacking aren't told apart.", "search": "The learned potential PET-MAD began 18 scans and 40 guesses with the bonds half made, and refined the lowest, which it also tried at 24 other places. Another learned potential climbed from 32 copies of the lowest tops. DFT tried 4 of the lowest paths, and a lower one may exist. Moves between sites and conformers are taken to be faster than the step. One calculator jumped between all these structures, which is the likely cause of any warning on its trajectory's energy.", "known_errors": ["Against 15 barriers of small molecules on Ru, Rh, Ir and NiAl, derived from measurements (three are those of functionals that match molecular beams, one of them RPBE), the mean absolute error was 0.41 eV (46% of the mean size) in rev-vdW-DF2, 0.50 (55%) in r²SCAN+rVV10, 0.35 (39%) in optB88-vdW and 0.16 (18%) in RPBE. On average rev-vdW-DF2 put the 7 from the gas 0.56 eV (77%) too low, the 5 splittings on the surface 0.29 eV (31%) too low and the 3 recombinations 0.28 eV (22%) too high. In rev-vdW-DF2, 29 differences between them of over 0.2 eV (0.87 on average) were 58% off, and 86% had the right sign. So rev-vdW-DF2 missed our pass mark (0.2 eV and 25%, with differences under 50% off and 85% right in sign). RPBE met it. Trends between faces are barely tested. No measured case had a halogen, a precursor or a large ligand, or was on Mo or a silicide.", "A random 162 steps were searched again on PET-MAD alone, about three times as hard and from another seed. In rev-vdW-DF2 its top was over 0.1 eV lower (about 14% of a typical barrier) in 24, and that much higher in 11. Only 10 of the lower ones were converged saddles that lead to the products, and those were at most 0.5 eV lower.", "As a test of the program alone, VASP made r²SCAN+rVV10 single points on the same structures for 1099 steps of smaller fragments without spin. Its barriers differed from our DFT code's by a mean 0.004 eV (0.6% of their mean size), and by at most 0.03."], "outcome": "The top is a saddle that was converged on DFT's forces, with a negative curvature along its mode. DFT relaxations from its two sides gave the structures before and after it. Those could stop at 0.05 eV/Å, so either may be a shelf and no true minimum.", "top_above_the_reactants_eV": {"rev-vdW-DF2": 1.15, "r²SCAN+rVV10": 1.07, "optB88-vdW": 1.23, "RPBE": 1.17, "range": "0.16 eV, 14% of their mean size (0.16 eV without RPBE)"}, "top_above_the_free_molecule_eV": {"rev-vdW-DF2": 0.18, "r²SCAN+rVV10": -0.12, "optB88-vdW": 0.25, "RPBE": 0.94, "range": "1.06 eV, 285% of their mean size (0.37 eV without RPBE)", "signs": "differ"}, "reaction_energy_eV": {"rev-vdW-DF2": -0.04, "r²SCAN+rVV10": -0.18, "optB88-vdW": -0.04, "RPBE": 0.14, "range": "0.32 eV, of values near zero (0.14 eV without RPBE)", "signs": "differ, but only by RPBE's"}, "rates": {"about": "By transition-state theory, at kT/h over the highest in free energy of the top and the two sides, with no tunnelling, diffusion or count of equivalent paths. Where two fragments meet, a constant is per site, and is to be multiplied by both coverages. The adsorbate's atoms vibrate harmonically on a rigid slab, with imaginary modes and those under 50 cm⁻¹ raised to that, which understates the entropy of what is loosely bound.", "°C": [200, 300, 400], "forward": {"rev-vdW-DF2_zero_point_change_to_the_top_eV": -0.17, "rev-vdW-DF2_prefactor_over_the_top_at_300_°C_per_s": "1.1e+13", "log10_rate_constant_per_s": {"rev-vdW-DF2": [2.6, 4.5, 5.8], "r²SCAN+rVV10": [3.4, 5.2, 6.4], "optB88-vdW": [1.7, 3.7, 5.2], "RPBE": [2.3, 4.3, 5.6], "range": [1.7, 1.5, 1.2], "range_without_RPBE": [1.7, 1.5, 1.2]}}, "backward": {"rev-vdW-DF2_zero_point_change_to_the_top_eV": -0.05, "rev-vdW-DF2_prefactor_over_the_top_at_300_°C_per_s": "1.3e+14", "log10_rate_constant_per_s": {"rev-vdW-DF2": [1.9, 4.2, 5.7], "r²SCAN+rVV10": [1.3, 3.6, 5.2], "optB88-vdW": [1.0, 3.4, 5.1], "RPBE": [3.7, 5.6, 6.9], "range": [2.7, 2.2, 1.8], "range_without_RPBE": [0.9, 0.8, 0.6]}}, "from_the_gas": {"about": "Of an ideal gas that is trapped at every collision, and then either leaves or takes this step, on 15 sites a nm².", "collisions_per_site_and_s_at_10_Pa": [11000.0, 9700.0, 9000.0], "log10_chance_per_collision": {"rev-vdW-DF2": [-4.7, -4.4, -4.2], "r²SCAN+rVV10": [-1.4, -1.7, -1.9], "optB88-vdW": [-5.4, -5.0, -4.6], "RPBE": [-12.7, -11.0, -9.8], "range": [11.3, 9.3, 7.9], "range_without_RPBE": [4.0, 3.3, 2.7]}}}, "in_rev-vdW-DF2": {"apart": {"CH3C(CH2)NH2*": "C to 1 Al", "CH3C(CH)NH2*": "C to 1 Al and 1 Cu; N to 1 Al", "H*": "H to 1 Al and 1 Cu"}, "along_the_path": {"before": {"eV_against_the_top_on_the_structures_mesh": -1.16, "parting_C1–H2_Å": 1.09, "bonded": "C to 1 Al"}, "top": {"eV_against_the_top_on_the_structures_mesh": 0.0, "parting_C1–H2_Å": 1.68, "bonded": "C to 1 Al and 1 Cu; H to 1 Cu"}, "after": {"eV_against_the_top_on_the_structures_mesh": -0.72, "parting_C1–H2_Å": 2.78, "bonded": "C to 1 Al and 1 Cu; H to 1 Al and 1 Cu"}}, "at_the_top": {"bonds_to_the_slab_Å": {"C1–Al(s)": [2.09], "C1–Cu(s)": [2.12], "H2–Cu(s)": [1.56]}, "own_bonds_Å": {"C1–C4": 1.41, "C4–C5": 1.5, "C4–N9": 1.34}, "bader_charge_e": -0.47, "bader_charges_e": {"C1": -0.67, "C4": 0.52, "C5": 0.02, "N9": -1.16}, "work_function_eV": {"clean": 4.6, "with_it": 3.65}, "d_band_centre_of_the_bonded_atoms_when_clean_eV": -3.3, "largest_move_of_a_slab_atom_Å": 0.23, "wavenumbers_cm-1": "1063i 36 53 65 84 143 207 306 414 446 474 534 593 624 868 875 995 1009 1052 1139 1353 1383 1413 1428 1474 1576 1647 2936 2988 2988 3057 3327 3545", "structure_Å": "C1 0.00 0.00 1.47; H2 1.03 -1.29 1.16; H3 0.76 0.72 1.80; C4 -0.84 -0.42 2.51; C5 -0.89 0.28 3.84; H6 -0.61 -0.41 4.65; H7 -0.22 1.14 3.85; H8 -1.92 0.64 4.04; N9 -1.65 -1.48 2.37; H10 -2.35 -1.72 3.07; H11 -1.67 -2.00 1.49; Cu(s) 0.42 -1.15 -0.27; Al(s) -0.99 1.00 -0.07"}}, "notes": ["No barrier was sought between the gas and its adsorbed state."], "run_times": ["a search for a fragment's poses with the learned potential PET-MAD (83 atoms): 608 s on 16 vCPUs (Intel Xeon).", "a search for a step's saddles with the learned potential PET-MAD (83 atoms): 749 s on 16 vCPUs (AMD EPYC).", "rev-vdW-DF2 search for a saddle and its ends in our DFT code, with the learned potential PET-MAD choosing the steps, 2 runs (83 atoms): 403 to 848 s each on 16 vCPUs (AMD EPYC).", "rev-vdW-DF2 relaxation of a slab in our DFT code (72 atoms): 53 s on 16 vCPUs (Intel Xeon).", "rev-vdW-DF2 single point on a slab in our DFT code, with a search for lower electronic states, 3 runs (72 to 83 atoms): 18 to 438 s each on 16 vCPUs (AMD EPYC, Intel Xeon).", "r²SCAN+rVV10 single point on a slab in our DFT code, with a search for lower electronic states, 2 runs (72 to 83 atoms): 184 to 322 s each on 16 vCPUs (Intel Xeon).", "optB88-vdW single point on a slab in our DFT code, with a search for lower electronic states, 2 runs (72 to 83 atoms): 32 to 93 s each on 16 vCPUs (Intel Xeon).", "RPBE single point on a slab in our DFT code, with a search for lower electronic states, 2 runs (72 to 83 atoms): 27 to 186 s each on 16 vCPUs (AMD EPYC, Intel Xeon).", "searches for saddles and their ends with a learned potential, and not DFT (83 atoms): 8 s on one shared H100.", "rev-vdW-DF2 force constants of an adsorbate by finite differences in our DFT code, 2 runs (83 atoms): 538 to 853 s each on 16 vCPUs (AMD EPYC, Intel Xeon)."]}